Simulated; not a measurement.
{"step": "Al(iPr-amd)(CH3)2* → Al(iPr-amd)(CH3)* + CH3*", "abbreviations": {"iPr-amd": "N,N'-diisopropylacetamidinate, C8H17N2"}, "face": "Co(0001)", "about": "Part of a network of reactions for the thermal atomic layer deposition of Co on itself. The slab was cut from the crystal at rev-vdW-DF2's lattice (a = 2.478, c = 4.003 Å), and is 6.0 Å thick, with its lowest 50% of atoms held. It's a magnet in rev-vdW-DF2, with up to 1.7 μB on an atom, and the learned potentials that proposed its structures take no spin. In rev-vdW-DF2's tests of this slab with Cl, CO and an adatom, a finer k-mesh than the energies' moved an energy of adsorption by up to 0.02 eV (1.2%), a wider cell (where the site was the same) by 0.01 eV (0.7%), and more held layers by 0.02 eV (0.9%), where the percentages are of those energies' mean size. r²SCAN+rVV10 makes the clean slab a stronger magnet than rev-vdW-DF2 does (1.80 μB an atom against 1.67), and can stand apart on it: counted from CH₄ and H₂, it puts a C atom 0.67 eV higher, against at most 0.13 on the pure metals without spin.", "method": "Plane-wave PAW DFT in our DFT code. rev-vdW-DF2 made the structures and vibrations, from starts that learned potentials proposed, and r²SCAN+rVV10, optB88-vdW and RPBE are single points on those structures. optB88-vdW is close kin to rev-vdW-DF2, so their agreement shows little, and RPBE has no dispersion, so it binds large fragments too weakly. A star marks what is adsorbed. Each fragment is alone in its cell on a clean face, where a film that grows is crowded and rough. Energies are electronic, with no zero-point energy unless they say so. The slab is Co100, with its lowest 50 atoms held, in a cell of 1.33 nm² by 25 Å, with a dipole correction. Its k-mesh is 2×2 shifted for structures and 2×2 shifted for energies, which are extrapolated from a Gaussian smearing of 0.2 eV. Each energy had a search for lower electronic states. rev-vdW-DF2's also tested for a magnet, and the other methods have spin only where it found one. Wavenumbers are with the slab held still, so by the reduced mass the stretch of a bond to one of its atoms is too low, by up to about half where that atom is much the lighter. Reactants and products are each at their lowest found, and apart, from runs that aren't among those timed here. Free molecules and solids were relaxed in rev-vdW-DF2 too, in cells and meshes of their own, and each method has one cutoff for them and the slab. Atoms count as bonded within 1.22 times the sum of their covalent radii plus 0.1 Å, and hollows of different stacking aren't told apart.", "search": "The learned potential PET-MAD began 18 scans and 40 guesses with the bonds half made, and refined the lowest, which it also tried at 24 other places. Another learned potential climbed from 32 copies of the lowest tops. DFT tried 2 of the lowest paths, and a lower one may exist. Moves between sites and conformers are taken to be faster than the step. One calculator jumped between all these structures, which is the likely cause of any warning on its trajectory's energy.", "known_errors": ["Against 15 barriers of small molecules on Ru, Rh, Ir and NiAl, derived from measurements (three are those of functionals that match molecular beams, one of them RPBE), the mean absolute error was 0.41 eV (46% of the mean size) in rev-vdW-DF2, 0.50 (55%) in r²SCAN+rVV10, 0.35 (39%) in optB88-vdW and 0.16 (18%) in RPBE. On average rev-vdW-DF2 put the 7 from the gas 0.56 eV (77%) too low, the 5 splittings on the surface 0.29 eV (31%) too low and the 3 recombinations 0.28 eV (22%) too high. In rev-vdW-DF2, 29 differences between them of over 0.2 eV (0.87 on average) were 58% off, and 86% had the right sign. So rev-vdW-DF2 missed our pass mark (0.2 eV and 25%, with differences under 50% off and 85% right in sign). RPBE met it. Trends between faces are barely tested. No measured case had a halogen, a precursor or a large ligand, or was on Mo or a silicide.", "In all 26 whole reactions that were checked against tabulated enthalpies (of metal halides, carbonyls and RuO₄), all four methods put the way from the gaseous precursor to the film too far uphill, by a mean 1.6 to 1.9 eV a molecule (47% to 57% of the mean size). Their spread doesn't show this error, and how it's shared among the steps is unknown.", "A random 162 steps were searched again on PET-MAD alone, about three times as hard and from another seed. In rev-vdW-DF2 its top was over 0.1 eV lower (about 14% of a typical barrier) in 24, and that much higher in 11. Only 10 of the lower ones were converged saddles that lead to the products, and those were at most 0.5 eV lower.", "As a test of the program alone, VASP made r²SCAN+rVV10 single points on the same structures for 1099 steps of smaller fragments without spin. Its barriers differed from our DFT code's by a mean 0.004 eV (0.6% of their mean size), and by at most 0.03."], "outcome": "On the lowest proposed path DFT found no saddle, and its start relaxed straight to the products. The top is no stationary point: DFT relaxed it with its reacting coordinates held where PET-MAD's path was highest, and with springs on any other bond within the adsorbate that was about to part.", "top_above_the_reactants_eV": {"r²SCAN+rVV10": 0.03, "optB88-vdW": 0.42, "RPBE": 1.78}, "top_above_the_free_molecule_eV": {"r²SCAN+rVV10": -1.28, "optB88-vdW": -0.87, "RPBE": 2.32, "signs": "differ, but only by RPBE's"}, "reaction_energy_eV": {"rev-vdW-DF2": -0.85, "r²SCAN+rVV10": -0.89, "optB88-vdW": -0.66, "RPBE": 0.02, "range": "0.91 eV, 150% of their mean size (0.23 eV without RPBE)", "signs": "too near zero to tell"}, "rates": {"about": "By transition-state theory, at kT/h over the highest in free energy of the top and the two sides, with no tunnelling, diffusion or count of equivalent paths. Where two fragments meet, a constant is per site, and is to be multiplied by both coverages. The adsorbate's atoms vibrate harmonically on a rigid slab, with imaginary modes and those under 50 cm⁻¹ raised to that, which understates the entropy of what is loosely bound.", "°C": [200, 300, 400], "forward": {"rev-vdW-DF2_zero_point_change_to_the_top_eV": -0.05, "rev-vdW-DF2_prefactor_over_the_top_at_300_°C_per_s": "2.3e+09", "log10_rate_constant_per_s": {"rev-vdW-DF2": [8.7, 8.8, 8.8], "r²SCAN+rVV10": [9.6, 9.5, 9.5], "optB88-vdW": [5.5, 6.1, 6.5], "RPBE": [-8.9, -5.8, -3.6], "range": [18.5, 15.3, 13.1], "range_without_RPBE": [4.1, 3.4, 3.0]}}, "backward": {"rev-vdW-DF2_zero_point_change_to_the_top_eV": -0.02, "rev-vdW-DF2_prefactor_over_the_top_at_300_°C_per_s": "1.3e+11", "log10_rate_constant_per_s": {"rev-vdW-DF2": [1.0, 2.7, 4.0], "r²SCAN+rVV10": [1.6, 3.2, 4.4], "optB88-vdW": [-0.2, 1.8, 3.1], "RPBE": [-7.4, -4.2, -1.9], "range": [9.0, 7.4, 6.3], "range_without_RPBE": [1.8, 1.4, 1.3]}}, "from_the_gas": {"about": "Of an ideal gas that is trapped at every collision, and then either leaves or takes this step, on 15 sites a nm².", "collisions_per_site_and_s_at_10_Pa": [5700.0, 5200.0, 4800.0], "log10_chance_per_collision": {"rev-vdW-DF2": [0.0, -0.7, -1.9], "r²SCAN+rVV10": [0.0, 0.0, -0.1], "optB88-vdW": [-0.2, -1.5, -2.6], "RPBE": [-33.8, -29.5, -26.5], "range": [33.8, 29.5, 26.4], "range_without_RPBE": [0.2, 1.5, 2.5]}}}, "in_rev-vdW-DF2": {"apart": {"Al(iPr-amd)(CH3)2*": "no bond to the slab", "Al(iPr-amd)(CH3)*": "Al to 3 Co; N to 1 Co", "CH3*": "C to 3 Co"}, "along_the_path": {"top": {"eV_against_the_top_on_the_structures_mesh": 0.0, "parting_Al1–C2_Å": 2.91, "bonded": "Al to 4 Co; C to 3 Co; C to 1 Co; N to 1 Co (×2)"}, "after": {"eV_against_the_top_on_the_structures_mesh": -0.84, "parting_Al1–C2_Å": 4.23, "bonded": "Al to 3 Co; C to 3 Co"}}, "at_the_top": {"bonds_to_the_slab_Å": {"Al1–Co(s)": [2.36, 2.52, 2.87, 2.92], "C2–Co(s)": [2.11, 2.16, 2.17], "C14–Co(s)": [2.18], "N15–Co(s)": [2.09], "N26–Co(s)": [2.1]}, "own_bonds_Å": {"C2–H4": 1.15, "Al1–C6": 1.98, "Al1–C14": 2.52, "C10–C14": 1.51, "Al1–N15": 1.98, "C14–N15": 1.39, "N15–C16": 1.49, "C16–C18": 1.53, "C16–C22": 1.53, "Al1–N26": 2.13, "C14–N26": 1.44, "N26–C27": 1.52, "C27–C29": 1.53, "C27–C33": 1.54}, "bader_charge_e": -0.11, "bader_charges_e": {"Al1": 2.12, "C2": -0.42, "C6": -0.7, "C10": 0.01, "C14": 0.6, "N15": -1.27, "C16": 0.33, "C18": 0.01, "C22": 0.02, "N26": -1.18, "C27": 0.3, "C29": 0.01, "C33": 0.01}, "work_function_eV": {"clean": 5.22, "with_it": 3.76}, "d_band_centre_of_the_bonded_atoms_when_clean_eV": -1.39, "moment_of_the_cell_μB": {"clean": 165.6, "with_it": 163.58}, "largest_move_of_a_slab_atom_Å": 0.3, "wavenumbers_cm-1": "52 63 75 88 101 120 127 132 138 167 172 183 186 197 205 216 224 237 248 257 276 288 297 307 318 326 351 360 383 403 407 426 473 519 555 559 611 646 649 673 686 712 760 844 869 889 901 916 923 940 989 992 1083 1091 1097 1108 1133 1140 1172 1182 1232 1258 1287 1289 1293 1324 1340 1342 1344 1361 1364 1367 1377 1391 1393 1396 1404 1408 1413 1428 1436 1444 1448 1451 1454 2495 2644 2823 2847 2848 2878 2916 2917 2922 2943 2958 2963 2973 2978 2992 3002 3007 3013 3020 3023 3023 3044 3048", "structure_Å": "Al1 0.00 0.00 2.04; C2 1.96 -2.12 1.64; H3 2.94 -1.63 1.95; H4 2.13 -3.23 1.85; H5 1.28 -1.85 2.47; C6 1.20 0.66 3.46; H7 1.14 0.15 4.44; H8 1.00 1.73 3.64; H9 2.24 0.60 3.11; C10 -3.79 -0.80 2.84; H11 -4.28 -1.71 2.46; H12 -4.47 0.04 2.64; H13 -3.68 -0.91 3.94; C14 -2.45 -0.55 2.19; N15 -1.36 -1.40 2.33; C16 -1.29 -2.70 3.06; H17 -0.54 -3.28 2.49; C18 -2.55 -3.55 3.15; H19 -2.26 -4.58 3.40; H20 -3.10 -3.61 2.19; H21 -3.25 -3.20 3.92; C22 -0.74 -2.45 4.47; H23 -0.61 -3.42 4.98; H24 0.23 -1.94 4.45; H25 -1.44 -1.84 5.06; N26 -1.98 0.79 1.97; C27 -2.17 1.86 3.03; H28 -1.38 2.59 2.78; C29 -3.49 2.62 3.02; H30 -3.66 3.13 2.05; H31 -4.37 1.99 3.24; H32 -3.45 3.42 3.78; C33 -1.92 1.33 4.45; H34 -2.81 0.83 4.86; H35 -1.70 2.18 5.12; H36 -1.07 0.64 4.51; Co(s) -1.80 -1.37 0.29; Co(s) 0.75 -1.32 0.03; Co(s) -0.58 0.91 -0.05; Co(s) 1.90 0.88 0.01; Co(s) 1.91 -3.47 0.02; Co(s) 3.18 -1.28 0.04; Co(s) -2.98 0.89 0.12"}}, "notes": ["Whatever has over nine atoms other than H is in a wider cell than the rest. Each energy is taken against its own cell's clean slab.", "In RPBE the reactant lies above the free molecule at this structure, so that method's rates here mean little.", "No barrier was sought between the gas and its adsorbed state."], "doubts": ["Some of these results are doubtful; see the notes after them."], "notes_on_the_results": {"doubts": ["The top changes the cell's moment by -2.0 μB in rev-vdW-DF2, but by +0.4 in r²SCAN+rVV10, so their magnetic states may differ."]}, "run_times": ["a search for a fragment's poses with the learned potential PET-MAD (136 atoms): 1,809 s on 16 vCPUs (AMD EPYC).", "a search for a step's saddles with the learned potential PET-MAD (136 atoms): 2,710 s on 16 vCPUs (Intel Xeon).", "rev-vdW-DF2 search for a saddle and its ends in our DFT code, with the learned potential PET-MAD choosing the steps (136 atoms): 8,448 s on 16 vCPUs (Intel Xeon).", "rev-vdW-DF2 relaxation of a slab in our DFT code (100 atoms): 225 s on 16 vCPUs (AMD EPYC).", "rev-vdW-DF2 single point on a slab in our DFT code, with a search for lower electronic states, 3 runs (100 to 136 atoms): 422 to 685 s each on 16 vCPUs (AMD EPYC, Intel Xeon).", "r²SCAN+rVV10 single point on a slab in our DFT code, with a search for lower electronic states, 2 runs (100 to 136 atoms): 836 to 837 s each on 16 vCPUs (AMD EPYC, Intel Xeon).", "optB88-vdW single point on a slab in our DFT code, with a search for lower electronic states, 2 runs (100 to 136 atoms): 289 to 688 s each on 16 vCPUs (AMD EPYC, Intel Xeon).", "RPBE single point on a slab in our DFT code, with a search for lower electronic states, 2 runs (100 to 136 atoms): 297 to 487 s each on 16 vCPUs (AMD EPYC).", "searches for saddles and their ends with a learned potential, and not DFT (136 atoms): 31 s on one shared H100.", "rev-vdW-DF2 force constants of an adsorbate by finite differences in our DFT code, 6 runs (136 atoms): 1,933 to 7,812 s each on 16 vCPUs (AMD EPYC, Intel Xeon)."]}